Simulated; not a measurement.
{"formula": "Ra3RhO6", "space_group": "C2/m", "property": "electric field gradients and quadrupole couplings", "method": {"name": "r²SCAN", "program": "dft", "known_error": "In our tests on 74 crystals, none a known magnet or with a U, 83 quadrupole couplings lay typically 10% from the measured ones, but small ones can be far off, and in four salts with nearly degenerate d orbitals Fe's Mössbauer splittings were mostly 1.6 to 3 times too large."}, "notes": ["The gradients are for atoms at rest. Vzz is the tensor's principal value of largest size. A coupling is the size of eQVzz/h, for the isotope's tabulated quadrupole moment Q (Stone, IAEA, INDC(NDS)-0833, 2021). A site's number counts its element's sites in the structure's order.", "We haven't compared a gradient at Ra1 and Ra2 with measurement, so the known error doesn't cover it.", "The gradients are those of the magnetic state, whose order, uneven filling of the orbitals or slight distortion can give a site a gradient or an asymmetry that the structure's symmetry forbids. Where it makes a site's atoms differ, the largest is given. An NQR line leaves out the hyperfine field of that order, which would split it.", "The values leave out spin–orbit coupling.", "The remaining notes are on the crystal's structure and ground state.", "Nearly all the compounds of Ra from which the hull is built are copies of like elements' compounds, so a missing competing phase is likelier than usual.", "The magnetic orders were compared without spin–orbit coupling, which is strong on Rh, and can change which is lowest.", "r²SCAN can choose the wrong magnetic order, or give one to a crystal that really has none."], "caution": "The crystal's structure or ground state is in some doubt; see the notes after the results.", "values": {"sites": {"Ra1": {"Vzz_1e21_V_per_m2": -25.1, "asymmetry": 0.15}, "Ra2": {"Vzz_1e21_V_per_m2": 13.4, "asymmetry": 0.08}, "Rh": {"Vzz_1e21_V_per_m2": -1.53, "asymmetry": 0.07}, "O1": {"Vzz_1e21_V_per_m2": 6.66, "asymmetry": 0.03, "Vzz_axis": "towards a neighbouring Rh", "isotope": "17O", "quadrupole_coupling_size_MHz": 4.12, "highest_NQR_line_MHz": 1.24}, "O2": {"Vzz_1e21_V_per_m2": 7.13, "asymmetry": 0.25, "Vzz_axis": "towards a neighbouring Rh", "isotope": "17O", "quadrupole_coupling_size_MHz": 4.41, "highest_NQR_line_MHz": 1.31}}}, "structure": {"cell": {"a": 10.655, "b": 6.152, "c": 6.483, "beta": 123.18}, "sites": [["Ra", "2a", 0, 0, 0], ["Ra", "4i", 0.2395, 0, 0.7255], ["Rh", "2d", 0, 0.5, 0.5], ["O", "4i", 0.2954, 0, 0.2182], ["O", "8j", 0.05, 0.2773, 0.3445]], "relaxed_in": "r²SCAN", "starting_structure": "a guess, made by putting other elements into another crystal's structure, with its cell estimated from like compounds, by learned potentials and a fit to DFT's volumes"}, "ground_state": {"method": "r²SCAN", "program": "dft", "energy_above_hull_meV_per_atom": 28, "magnetic_order": "antiferromagnetic"}, "notes_on_the_results": {"notes": ["By Löwdin's projections, O1's p orbital along the axis of Vzz holds 1.52 electrons, and the two across it 1.68 each on average; O2's p orbital along the axis of Vzz holds 1.52 electrons, and the two across it 1.69 each on average. These counts move charge from anions to cations, so they compare only between sites with like neighbours, and to about 0.03 electron. In our tests an imbalance of under 0.2 electron followed the gradient poorly.", "The remaining notes are on the crystal's structure and ground state.", "Without a U, the gap in r²SCAN of a compound with moments on an open d shell can be several times too narrow."]}, "run_times": {"this_property": ["r²SCAN single point with electric field gradients (20 atoms, 256 k-points, spin-polarised): 98 s on 16 vCPUs (Intel Xeon).", "r²SCAN single point (20 atoms, 256 k-points, spin-polarised): 2.1 min on 16 vCPUs (Intel Xeon).", "Together these used 60 vCPU-minutes."]}}